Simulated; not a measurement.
{"formula": "Zr4IrAl", "space_group": "I422", "property": "relaxed structure and formation energy", "method": {"name": "r²SCAN", "program": "dft", "known_error": "On alloys and other crystals with few anions or none in our tests, it missed measured formation enthalpies by 0.05 eV per atom and volumes by 1.5% on average. Its competing phases and elements may have used any of our builds. Put on one zero, their energies agreed within 0.13 meV per atom in nine of ten, but about one magnetic run in fifty ended in another state."}, "notes": ["A learned potential took the relaxation's first steps, and DFT finished it. No distortion of lower symmetry was looked for, except any that an order of spins or orbitals brings, so the crystal may be unstable against one.", "The values with spin–orbit coupling rest on a further run, with no atom moved. All the others leave it out.", "The hull is built from a list of measured and predicted phases of these elements, in the same method. Most of those were relaxed by a learned potential and then loosely by DFT, which in a few left the potential's cell as it was.", "In our tests the cohesive energies of 22 transition metals missed by 0.4 eV per atom on average, and a compound carries its elements' errors in proportion.", "The states at the Fermi level are averaged over about 0.1 eV.", "The formation energy is relative to ω-Zr (lower in r²SCAN than its usual form), fcc Ir and fcc Al.", "Our list of phases has no other structure of this formula, so none was compared."], "values": {"formation_energy_eV_per_atom": -0.523, "energy_above_hull_meV_per_atom": 61, "cohesive_energy_eV_per_atom": 6.1, "band_gap_eV": 0.0, "states_at_fermi_level_per_eV_per_atom": 0.78, "unenhanced_sommerfeld_coefficient_mJ_per_K2_per_mol_of_atoms": 1.84, "density_g_per_cm3": 7.97, "volume_Å3_per_atom": 20.29, "magnetic_order": "none", "formation_energy_with_spin_orbit_eV_per_atom": -0.524, "band_gap_with_spin_orbit_eV": 0.0, "states_at_fermi_level_with_spin_orbit_per_eV_per_atom": 0.82, "dimensions_of_bonding": 3, "is_polar": false, "nearest_neighbours_Å": {"Ir–Al": 2.68, "Zr–Ir": 2.87}, "neighbours": {"Zr": "2 Ir at 2.87 Å, 2 Al at 2.87 Å and 11 Zr at 3.04 to 3.58 Å", "Ir": "2 Al at 2.68 Å and 8 Zr at 2.87 Å", "Al": "2 Ir at 2.68 Å and 8 Zr at 2.87 Å"}, "lowest_mixture_of_other_formulas": [{"formula": "Zr2Ir", "space_group": "Pnma", "share_of_atoms": 0.5, "formation_energy_eV_per_atom": -0.765, "structure_is_from": "Alexandria"}, {"formula": "Zr3Al", "space_group": "Pm-3m", "share_of_atoms": 0.267, "formation_energy_eV_per_atom": -0.309, "structure_is_from": "the Materials Project"}, {"formula": "Zr4Al3", "space_group": "P6/mmm", "share_of_atoms": 0.233, "formation_energy_eV_per_atom": -0.512, "structure_is_from": "the Materials Project"}], "energy_above_that_mixture_meV_per_atom": 61}, "structure": {"cell": {"a": 6.737, "c": 5.363}, "sites": [["Zr", "8j", 0.1598, 0.6598, 0.25], ["Ir", "2a", 0, 0, 0], ["Al", "2b", 0, 0, 0.5]], "relaxed_in": "r²SCAN", "before_relaxation": {"source": "a calculated one from the Alexandria database", "space_group": "I422", "cell": {"a": 6.77, "c": 5.345}, "sites": [["Zr", "8j", 0.1591, 0.6591, 0.25], ["Ir", "2a", 0, 0, 0], ["Al", "2b", 0, 0, 0.5]]}}, "notes_on_the_results": {"notes": ["No lower state came from starting with parallel or opposed spins."]}, "run_times": {"relaxation_and_ground_state": ["The learned potential PET-MAD, first guess at the structure, which DFT may not use (6 atoms): 14 s on 4 vCPUs (AMD EPYC).", "r²SCAN single point, 11 runs: from 8 s (6 atoms, 256 k-points, light settings) to 31 s (12 atoms, 128 k-points, spin-polarised, light settings) on 4 vCPUs (AMD EPYC), summing to 3.2 min.", "r²SCAN relaxation (6 atoms, 7×7×7 k-mesh, 5 steps): 14 s on 4 vCPUs (AMD EPYC).", "r²SCAN single point with band energies (6 atoms, 320 k-points, bands at 163 k-points): 19 s on 4 vCPUs (AMD EPYC).", "r²SCAN single point with density of states (6 atoms, 6×6×6 k-mesh, 12×12×12 k-mesh for the density of states): 19 s on 4 vCPUs (AMD EPYC).", "r²SCAN+SOC single point with density of states (6 atoms, 6×6×6 k-mesh, 12×12×12 k-mesh for the density of states): 20 s on 16 vCPUs (AMD EPYC).", "Together these used 22 vCPU-minutes."]}}